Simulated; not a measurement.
{"formula": "Th11Ru12C18", "space_group": "I-43m", "property": "Mössbauer parameters", "of": {"nucleus": "99Ru"}, "method": {"name": "r²SCAN", "program": "dft", "known_error": "In our tests its isomer shifts missed 11 measured ones by 0.06 mm/s on average, of a range of 1.9."}, "notes": ["The parameters are for atoms at rest. Velocities are for the γ ray of 89.4 keV. The coupling is eQVzz, for the excited level's tabulated quadrupole moment Q of +231 mb (Stone, IAEA, INDC(NDS)-0833, 2021).", "The isomer shift is against Ru metal, from the density at the nucleus by a straight line that is fitted to the measured shifts of 11 sites. Four of those are complex ions, which we calculated in salts of our own choice. We haven't compared this nucleus's calculated couplings with measured ones.", "Spin–orbit coupling is left out, which can move the gradients at and beside Th. In our tests it moved some heavy elements' by next to nothing, and Bi's in Bi₂Se₃ by over half."], "values": {"sites": {"Ru": {"isomer_shift_mm_per_s": -0.04, "quadrupole_coupling_mm_per_s": -0.37, "Vzz_1e21_V_per_m2": -4.84, "asymmetry": 0.39, "Vzz_axis": "along ⟨111⟩"}}}, "structure": {"cell": {"a": 10.8}, "sites": [["Th", "2a", 0, 0, 0], ["Th", "8c", 0.2028, 0.2028, 0.2028], ["Th", "12d", 0.25, 0.5, 0], ["Ru", "24g", 0.0847, 0.0847, 0.7168], ["C", "12e", 0.4346, 0, 0], ["C", "24g", 0.2387, 0.2387, 0.4518]], "relaxed_in": "r²SCAN", "starting_structure": "a measured one from the Crystallography Open Database"}, "ground_state": {"method": "r²SCAN", "program": "dft", "energy_above_hull_meV_per_atom": 0, "magnetic_order": "none"}, "notes_on_the_results": {"notes": ["By Löwdin's projections, Ru's d orbitals hold 7.10 electrons, and dxy + dx²−y² − (dxz + dyz)/2 − dz² is +0.10, with z along the axis of Vzz. These counts move charge from anions to cations, so they compare only between sites with like neighbours, and to about 0.03 electron. A positive imbalance makes Vzz more positive, but uneven p orbitals, which aren't counted, often outweigh it."]}, "run_times": {"this_property": ["r²SCAN single point with electric field gradients, 2 runs (41 atoms): 35 s (5×5×5 k-mesh) and 46 s (6×6×6 k-mesh) on 16 vCPUs (Intel Xeon).", "r²SCAN single point (41 atoms, 6×6×6 k-mesh): 65 s on 16 vCPUs (Intel Xeon).", "Together these used 39 vCPU-minutes."]}}